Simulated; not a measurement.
{"formula": "Mg9GaSn2", "space_group": "P4/mmm", "property": "relaxed structure and formation energy", "method": {"name": "r²SCAN", "program": "dft", "known_error": "On alloys and other crystals with few anions or none in our tests, it missed measured formation enthalpies by 0.05 eV per atom and volumes by 1.5% on average. Its competing phases and elements may have used any of our builds. Put on one zero, their energies agreed within 0.13 meV per atom in nine of ten, but about one magnetic run in fifty ended in another state."}, "notes": ["A learned potential took the relaxation's first steps, and DFT finished it. No distortion of lower symmetry was looked for, except any that an order of spins or orbitals brings, so the crystal may be unstable against one.", "The values with spin–orbit coupling rest on a further run, with no atom moved. All the others leave it out.", "The hull is built from a list of measured and predicted phases of these elements, in the same method. Most of those were relaxed by a learned potential and then loosely by DFT, which in a few left the potential's cell as it was.", "The states at the Fermi level are averaged over about 0.1 eV.", "A label such as Mg1 counts that element's sites, in the structure's order.", "The formation energy is relative to hcp Mg, α-Ga and grey Sn.", "Our list of phases has no other structure of this formula, so none was compared.", "r²SCAN puts grey tin, the reference for Sn, about 0.1 eV per atom too far below white tin, the metal (against the real difference in Mehl et al., arXiv:2010.07168). So a metal's formation energy can be about 0.1 eV too high for each Sn atom, as our fit to measured intermetallics also finds, with a wide scatter. That changes its energy above the hull only where elemental Sn is a competing phase."], "values": {"formation_energy_eV_per_atom": -0.122, "energy_above_hull_meV_per_atom": 49, "cohesive_energy_eV_per_atom": 2.19, "band_gap_eV": 0.0, "states_at_fermi_level_per_eV_per_atom": 0.32, "unenhanced_sommerfeld_coefficient_mJ_per_K2_per_mol_of_atoms": 0.74, "density_g_per_cm3": 3.38, "volume_Å3_per_atom": 21.52, "magnetic_order": "none", "formation_energy_with_spin_orbit_eV_per_atom": -0.122, "band_gap_with_spin_orbit_eV": 0.0, "states_at_fermi_level_with_spin_orbit_per_eV_per_atom": 0.32, "dimensions_of_bonding": 3, "is_polar": false, "nearest_neighbours_Å": {"Mg–Ga": 3.05, "Mg–Mg": 3.05, "Mg–Sn": 3.12}, "neighbours": {"Mg1": "8 Mg at 3.05 Å and 4 Ga at 3.12 Å [cuboctahedron]", "Mg2": "8 Mg (4 at 3.12 and 4 at 3.15 Å) and 4 Sn at 3.16 Å [cuboctahedron]", "Mg3": "4 Sn at 3.12 Å and 8 Mg (4 at 3.15 and 4 at 3.17 Å)", "Mg4": "8 Mg (2 at 3.05, 4 at 3.12 and 2 at 3.17 Å), 2 Ga at 3.05 Å and 2 Sn at 3.17 Å [cuboctahedron]", "Ga": "12 Mg (8 at 3.05 and 4 at 3.12 Å) [cuboctahedron]", "Sn": "12 Mg (4 at 3.12, 4 at 3.16 and 4 at 3.17 Å) [cuboctahedron]"}, "lowest_mixture_of_other_formulas": [{"formula": "Mg2Sn", "space_group": "Fm-3m", "share_of_atoms": 0.5, "formation_energy_eV_per_atom": -0.26, "structure_is_from": "the Materials Project"}, {"formula": "Mg5Ga2", "space_group": "Ibam", "share_of_atoms": 0.292, "formation_energy_eV_per_atom": -0.142, "structure_is_from": "the Materials Project"}, {"formula": "Mg", "share_of_atoms": 0.208}], "energy_above_that_mixture_meV_per_atom": 49}, "structure": {"cell": {"a": 4.408, "c": 13.295}, "sites": [["Mg", "1a", 0, 0, 0], ["Mg", "2e", 0, 0.5, 0.5], ["Mg", "2g", 0, 0, 0.3303], ["Mg", "4i", 0, 0.5, 0.1585], ["Ga", "1c", 0.5, 0.5, 0], ["Sn", "2h", 0.5, 0.5, 0.3295]], "relaxed_in": "r²SCAN", "before_relaxation": {"source": "a calculated one from the Alexandria database", "space_group": "P4/mmm", "cell": {"a": 4.443, "c": 13.356}, "sites": [["Mg", "1a", 0, 0, 0], ["Mg", "2e", 0, 0.5, 0.5], ["Mg", "2g", 0, 0, 0.3304], ["Mg", "4i", 0, 0.5, 0.159], ["Ga", "1c", 0.5, 0.5, 0], ["Sn", "2h", 0.5, 0.5, 0.3294]]}}, "notes_on_the_results": {"notes": ["The relaxed crystal is itself among the listed phases, one from Alexandria.", "No moments survive from a start with parallel spins."]}, "run_times": {"relaxation_and_ground_state": ["The learned potential PET-MAD, first guess at the structure, which DFT may not use (12 atoms): 12 s on 4 vCPUs (AMD EPYC).", "r²SCAN single point, 4 runs (12 atoms): from 8 s (128 k-points, light settings) to 18 s (384 k-points) on 4 vCPUs (AMD EPYC), summing to 58 s.", "r²SCAN relaxation (12 atoms, 144 k-points, 4 steps): 8 s on 16 vCPUs (AMD EPYC).", "r²SCAN single point with band energies (12 atoms, 243 k-points, bands at 111 k-points): 13 s on 16 vCPUs (AMD EPYC).", "r²SCAN single point with density of states (12 atoms, 147 k-points, 1,176-point k-mesh for the density of states): 6 s on 16 vCPUs (AMD EPYC).", "r²SCAN+SOC single point with density of states (12 atoms, 147 k-points, 1,176-point k-mesh for the density of states): 32 s on 16 vCPUs (Intel Xeon).", "Together these used 20 vCPU-minutes."]}}